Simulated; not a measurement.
{"formula": "CsCuFe2Cl8", "space_group": "C2/m", "property": "magnetic ground state among collinear orders", "method": {"name": "r²SCAN+U+rVV10 (U = 2.5 eV on Fe)", "program": "dft", "known_error": "On oxides and halides with a U in our tests, it told rightly whether a magnet has a net moment or is an antiferromagnet in 158 of 184, missed measured ordered moments by 0.3 μB on average, and gave an order to 10 of 11 that really have none. Its competing phases and elements may have used any of our builds. Put on one zero, their energies agreed within 0.13 meV per atom in nine of ten, but about one magnetic run in fifty ended in another state."}, "notes": ["The moments are spins alone, and a site's is that within a sphere whose radius is about 0.4 of its atom's shortest bond.", "A label such as Cl1 counts that element's sites, in the structure's order.", "r²SCAN binds monovalent Cu in halides too weakly against divalent Cu and the metal, by 0.3 to 0.5 eV for each Cu atom in our tests against measurement. So it makes the real CuCl, CuBr and CuI unstable, and halides with less Cu too stable.", "In our tests on five chlorides and bromides, the gap in r²SCAN with a U was up to 1.5 eV too narrow."], "caution": "Some of these results are doubtful; see the notes after them.", "structure": {"cell": {"a": 12.329, "b": 6.693, "c": 8.716, "beta": 112.26}, "sites": [["Cs", "2a", 0, 0, 0], ["Cu", "2d", 0, 0.5, 0.5], ["Fe", "4i", 0.1887, 0, 0.6606], ["Cl", "4i", 0.1993, 0, 0.4156], ["Cl", "4i", 0.3634, 0, 0.8592], ["Cl", "8j", 0.088, 0.2588, 0.7066]], "relaxed_in": "r²SCAN+U+rVV10 (U = 2.5 eV on Fe)", "starting_structure": "a calculated one from the Alexandria database"}, "values": {"magnetic_order": "antiferromagnetic", "kind_of_order_is_decided_in_this_method": true, "net_moment_μB_per_formula_unit": 0.0, "site_moments_μB": {"Fe": [3.84, -3.84], "Cl1": [0.14, -0.14], "Cl2": [0.14, -0.14], "Cl3": [0.11, -0.11]}, "list_of_orders": [{"order": "the ground state's order (spins opposed in all of the Fe–Fe pairs at 4.43 Å, half at 4.95 Å and half at 6.46 Å)", "energy_meV_per_magnetic_atom": -22}, {"order": "spins opposed in none of the Fe–Fe pairs at 4.43 Å, half at 4.95 Å and half at 6.46 Å", "energy_meV_per_magnetic_atom": -12.1}, {"order": "spins opposed in all of the Fe–Fe pairs at 4.43 Å, none at 4.95 Å and none at 6.46 Å", "energy_meV_per_magnetic_atom": -8.2}, {"order": "spins opposed in all of the Fe–Fe pairs at 4.43 Å, all at 4.95 Å and all at 6.46 Å", "energy_meV_per_magnetic_atom": -6.9}, {"order": "parallel spins", "energy_meV_per_magnetic_atom": 0}]}, "ground_state": {"method": "r²SCAN+U+rVV10", "program": "dft", "energy_above_hull_meV_per_atom": 87}, "notes_on_the_results": {"notes": ["By their coarse meshes of k-points, the list's energies can be several meV off.", "Spins are opposed in all of the Fe–Fe pairs at 4.43 Å and in half at 4.95 Å. The spins form (111) layers 1.3 to 3.0 Å apart, two up and two down.", "This is the lowest state found from 16 collinear starts. The list's distances and energies, per Fe, are from rougher runs with fewer k-points, on the structure relaxed from parallel spins. With the full k-points, and relaxed only where that promised a gain, this state lies 22 meV per Fe below parallel spins. Relaxing this order promised next to no gain, so its structure is the one to which the parallel start relaxed. The list leaves out further states, from −6.6 up."]}}